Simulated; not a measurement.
{"fragment": "NH", "formula": "HN", "covered_by": "Si*, 18 in the cell, or 16.1 a nm²", "face": "CoSi₂(111)", "about": "Part of a network of reactions for the thermal atomic layer deposition of CoSi2 on itself. The slab was cut from the crystal at rev-vdW-DF2's lattice (a = 5.349 Å), and is 10.7 Å thick, with its lowest 50% of atoms held and Si outermost. In rev-vdW-DF2 it had the lowest surface energy of 18 endings of 9 low-index faces that aren't polar, each in its smallest cell, at chemical potentials midway between those of the film's equilibria with its two neighbouring solids. In rev-vdW-DF2's tests of this slab with Cl, CO and an adatom, a finer k-mesh than the energies' moved an energy of adsorption by up to 0.02 eV (1.6%), a wider cell (where the site was the same) by 0.01 eV (1.2%), and more held layers by 0.09 eV (7.5%), where the percentages are of those energies' mean size.", "method": "Plane-wave PAW DFT in our DFT code. rev-vdW-DF2 made the structures and vibrations, from starts that learned potentials proposed, and r²SCAN+rVV10, optB88-vdW and RPBE are single points on those structures. optB88-vdW is close kin to rev-vdW-DF2, so their agreement shows little. RPBE has no dispersion, so it binds large fragments too weakly, to the slab and to each other. A star marks what is adsorbed. Energies are electronic, with no zero-point energy unless they say so. PET-MAD ran with D3 dispersion. The slab is Co36Si72, with its lowest 54 atoms held, in a cell of 1.12 nm² by 27.5 Å, with a dipole correction. Its k-mesh is 2×2 shifted for structures and 3×3 shifted for energies, which are extrapolated from a Gaussian smearing of 0.2 eV. Each energy had a search for lower electronic states. rev-vdW-DF2's also tested for a magnet, and the other methods have spin only where it found one. In a bond or a structure the slab's atoms are marked (s) and the layer's (l), and z is from the slab's highest atom under the layer alone. Atoms count as bonded within 1.22 times the sum of their covalent radii plus 0.1 Å, and hollows of different stacking aren't told apart. Wavenumbers are with the slab held still, so by the reduced mass the stretch of a bond to one of its atoms is too low, by up to about half where that atom is much the lighter. The layer is held still too, so the stretch of a heavy atom's bond to one of its light atoms can be several times too low. The layer serves as the surface. Its atoms stay near their places in the lowest arrangement found in which all touch the slab, and none of the slab's moves by over about 1.8 Å. Each energy is taken against that layer alone. Whatever the equation names is added to the whole layer. Whether such a layer would form, or last at a process's temperature, isn't tested here.", "the_layer_alone_in_rev-vdW-DF2": {"copies_by_their_bonds": {"Si to 1 Si": 9, "Si to 1 Co and 3 Si": 9}, "contacts_of_bonding_length_between_copies": {"Si–Si": 27}}, "known_errors": ["Against 9 binding energies of H, O and small molecules on Ru, Rh and Ir, derived from measurements, the mean absolute error was 0.33 eV (29% of the mean size) in rev-vdW-DF2, 0.49 (43%) in r²SCAN+rVV10, 0.33 (29%) in optB88-vdW and 0.29 (25%) in RPBE. In rev-vdW-DF2, all of them were too strong. RPBE's error is mostly that of NH₃ and two alkanes, which it binds too weakly or not at all. In rev-vdW-DF2, 7 differences between them of over 0.2 eV (0.61 on average) were 25% off, and 100% had the right sign. So rev-vdW-DF2 missed our pass mark (0.2 eV and 25%, with differences under 50% off and 85% right in sign). Trends between faces are barely tested. No measured case had a halogen, a precursor or a large ligand, or was on Mo or a compound.", "That check is of clean faces. Among spectators only two values were checked, water's binding among O on Ru and CO's barrier to burning among O on Rh (with 0.44 of a layer, against the measured 0.5), and the mean absolute error was 0.18 eV (20% of the mean size) in rev-vdW-DF2, 0.33 (37%) in r²SCAN+rVV10, 0.18 (21%) in optB88-vdW and 0.27 (30%) in RPBE. These are too few for a pass.", "A lower arrangement may exist. A fragment that is no step's reactant has seldom had such a start.", "Of 161 random states and tops on covered faces, a search twice as long from another seed found one lower by over 0.1 eV for 29 (18%), by 1.12 eV at most, and only a higher one for 25. It found one for 1 of the 2 that had none.", "In 14 random cases with no spin in the narrower cells, VASP's r²SCAN+rVV10 gave the saddles' heights over their two ends within 0.008 eV of this program's on average (1.0% of their mean size), and 0.04 eV at worst."], "search": "The learned potential PET-MAD relaxed 32 starts, and then 16 changes to the lowest. Another learned potential relaxed the lowest again, with more starts. DFT relaxed 3 of the proposed structures.", "reaction": "NH3(g) → NH* + H2(g)", "its_energy_eV": {"covered": {"rev-vdW-DF2": 0.55, "r²SCAN+rVV10": 0.54, "optB88-vdW": 0.5, "RPBE": 1.06, "range": "0.56 eV, 85% of their mean size (0.05 eV without RPBE)", "signs": "agree"}, "clean": {"rev-vdW-DF2": 0.29, "r²SCAN+rVV10": 0.42, "optB88-vdW": 0.21, "RPBE": 0.66}}, "rise_from_the_clean_face_eV": {"rev-vdW-DF2": 0.26, "r²SCAN+rVV10": 0.12, "optB88-vdW": 0.29, "RPBE": 0.4, "range": "0.28 eV, 105% of their mean size (0.17 eV without RPBE)", "signs": "agree"}, "in_rev-vdW-DF2": {"bonded": "N to 2 Si", "bonded_on_the_clean_face": "N to 1 Co and 2 Si", "bonds_to_the_slab_Å": {"N1–Si(l)": [1.7, 1.77]}, "own_bonds_Å": {"N1–H2": 1.02}, "bader_charge_e": -1.5, "bader_charges_e": {"N1": -1.89, "H2": 0.39}, "work_function_eV": {"the_layer_alone": 5.13, "with_it": 4.86}, "wavenumbers_cm-1": "167 294 519 739 1041 3437", "structure_Å": "N1 0.00 0.00 2.96; H2 -0.06 -0.27 3.94; Si(l) 0.02 1.59 2.35; Si(l) 0.04 -1.31 1.77"}, "run_times": ["a search for a fragment's layers with the learned potential PET-MAD (134 atoms): 4,875 s on 16 vCPUs (AMD EPYC).", "anneals by molecular dynamics, and relaxations with a learned potential, and not DFT (126 atoms): 145 s on one shared H100.", "relaxations with a learned potential, and not DFT, 2 runs (126 to 128 atoms): 2 to 6 s each on one shared H100.", "rev-vdW-DF2 relaxation of a slab in our DFT code, 6 runs (126 to 128 atoms): 51 to 236 s each on 16 vCPUs (AMD EPYC, Intel Xeon).", "rev-vdW-DF2 single point on a slab in our DFT code, with a search for lower electronic states, 3 runs (126 to 128 atoms): 25 to 416 s each on 16 vCPUs (AMD EPYC).", "a search for a fragment's poses with the learned potential PET-MAD (128 atoms): 239 s on 16 vCPUs (AMD EPYC).", "r²SCAN+rVV10 single point on a slab in our DFT code, with a search for lower electronic states, 2 runs (126 to 128 atoms): 188 to 413 s each on 16 vCPUs (AMD EPYC, Intel Xeon).", "optB88-vdW single point on a slab in our DFT code, with a search for lower electronic states, 2 runs (126 to 128 atoms): 59 to 68 s each on 16 vCPUs (AMD EPYC).", "RPBE single point on a slab in our DFT code, with a search for lower electronic states, 2 runs (126 to 128 atoms): 60 to 70 s each on 16 vCPUs (AMD EPYC).", "rev-vdW-DF2 force constants of an adsorbate by finite differences in our DFT code (128 atoms): 353 s on 16 vCPUs (Intel Xeon)."]}